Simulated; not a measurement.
{"formula": "TbNi2B2C", "space_group": "I4/mmm", "property": "optical response and colour of a metal", "method": {"name": "r²SCAN", "program": "our DFT code", "known_error": "In our tests on 21 metals, its reflectance near 633 nm missed the measured one by 4 percentage points in the median, but by 19 to 28 in copper, TiN and AuAl₂, and in an earlier test by 38 in VN."}, "notes": ["The spectrum is that of independent particles, without local fields or spin–orbit coupling. The free electrons' damping isn't calculated, but taken as 0.1 eV. The transitions between bands are smeared by 0.1 eV, and their lifetimes, which would smooth peaks and dips, are left out.", "A reflectance is a flat surface's at normal incidence, and the colour is that of its mirror reflection in daylight. They and ε are means over polarisations. The film is free-standing and has that mean ε, and the sunlight is AM1.5G. The sphere is far smaller than the wavelength, and a value for a range is a mean over photon energy. The dip is the lowest clear local minimum from 390 to 750 nm, and its place is only rough.", "The 4f electrons of Tb are held in the core, so every transition from or to them is missing.", "The lowest plasmon is taken as the first energy at which ε₁ rises through zero with an ε₂ under 2, or under 5 if that zero is sharp. The strongest peak of energy loss can lie far higher. Over 8 eV ε₁ often grazes zero, so the plasmon can be many eV wide, and another zero could have counted. Its energy hasn't been tested against measurement.", "The remaining notes are on the crystal's structure and ground state.", "Tb is calculated as trivalent, with its 4f electrons held in the core, so their moment and levels are left out. Its PAW file is pslibrary's, regenerated with an added f projector that was set by agreement with VASP."], "structure": {"cell": {"a": 3.54, "c": 10.314}, "sites": [["Tb", "2a", 0, 0, 0], ["Ni", "4d", 0, 0.5, 0.25], ["B", "4e", 0, 0, 0.3554], ["C", "2b", 0, 0, 0.5]], "relaxed_in": "r²SCAN", "starting_structure": "a measured one from the Crystallography Open Database"}, "values": {"unscreened_plasma_energy_of_free_electrons_eV": 4.73, "least_unscreened_plasma_energy_over_polarisations_eV": 4.22, "polarisation_of_plasmon_and_onset": "across c", "lowest_plasmon_eV": 16.22, "interband_onset_eV": null, "reflectance_percent": {"450 nm": 52, "550 nm": 49, "633 nm": 51, "650 nm": 51}, "permittivity_at_633_nm": {"ε1": 2.9, "ε2": 18}, "dip_in_reflectance": {"wavelength_nm": 510, "reflectance_percent": 48}, "interband_ε2": {"0.5 eV": 24, "0.75 eV": 24, "1 eV": 18, "1.25 eV": 15, "1.5 eV": 17, "2 eV": 18, "3 eV": 12, "5 eV": 5.7}, "colour_CIELAB": {"L*": 76, "a*": 3, "b*": -2, "C*": 3}, "sunlight_absorbed_by_an_opaque_piece_percent": 45, "daylight_through_a_10_nm_film_percent": 25, "width_of_hyperbolic_range_eV": 0.0, "absorption_of_a_small_sphere_in_water_um2_per_um3": {"400 to 700 nm": 17, "700 to 1350 nm": 7.3}, "mean_interband_ε2_from_800_to_2500_nm": 20}, "ground_state": {"method": "r²SCAN", "program": "our DFT code", "energy_above_hull_meV_per_atom": 0, "magnetic_order_without_4f_moments": "none"}, "notes_on_the_results": {"notes": ["The free electrons' plasma energy is 4.73 eV (5.0 across c and 4.2 along c). The plasmon is given for light polarised across c, where the crystal conducts best. That polarisation's ε₁ first rises through zero at 2.32 eV, but with an ε₂ of 11 that is too damped to count as a plasmon. The lowest zero that is sharp, or has little loss, is the plasmon at 16.22 eV.", "For light polarised across c, the ε₂ of the transitions between bands is already over 1 at 0.3 eV, the lowest energy that is looked at, so no onset is given. A clear window, in which it stays under 1 just above the plasmon, is looked for only where the plasmon lies under 5 eV.", "At 633 nm, by axis, ε is −1.4 + 14i across c and 12 + 26i along c. Depending on the polarisation, it reflects 50% across c and 54% along c, a contrast of 4 points.", "The absorption of a small sphere of it in water has no strong, clear peak between 0.5 and 5 eV, but rises to 54 μm² per μm³ by 5 eV. The sphere's plasmon needs ε₁ near −3.5 and a small ε₂.", "From 3.43 eV to 5.07 eV, ε₁ is negative for one polarisation and positive for another, and that is the widest of several such stretches. But to count as hyperbolic it has to be larger in size than ε₂ in both, and no such range is 0.05 eV wide. Within that stretch it comes nearest at 4.37 eV, where ε is 2.0 + 6.1i across c and −1.8 + 5.3i along c."]}, "run_times": {"this_property": ["Our DFT code, r²SCAN single point with independent-particle optics (6 atoms, 864 k-points, 38 empty bands): 2.7 min on 4 vCPUs (AMD EPYC)."]}}